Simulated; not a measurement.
{"formula": "C20H16CoN6O10", "space_group": "P-1", "property": "refractive index and optical absorption", "method": {"name": "r²SCAN+rVV10 by independent particles, moved to HSE06's gap, without excitons, local fields, phonons or spin–orbit coupling", "program": "dft", "known_error": "We have no test on magnets, and in our tests on 54 other crystals with direct gaps over 1.2 eV, it missed the refractive index measured below the gap by 3% on average."}, "notes": ["In a magnet one shift for all transitions is crude, and those within an ion's own shell, which colour many such crystals, are missing.", "The onsets share the error of HSE06's gap. In our tests on 44 magnetic insulators of 3d metals, HSE06 missed the measured gap, mostly an edge of absorption, by 0.7 eV on average, and was usually too wide.", "Coordinates of k are in the reciprocal axes of the conventional cell.", "The remaining notes are on the crystal's structure and ground state.", "Without a U, the gap in r²SCAN+rVV10 of a compound with moments on an open d shell can be several times too narrow.", "r²SCAN+rVV10 can choose the wrong magnetic order, or give one to a crystal that really has none."], "caution": "Some of these results are doubtful; see the notes after them.", "structure": {"cell": {"a": 6.735, "b": 8.349, "c": 9.227, "alpha": 83.38, "beta": 85.76, "gamma": 71.95}, "sites": [["Co", "1a", 0, 0, 0], ["C", "2i", 0.1707, 0.6353, 0.0169], ["C", "2i", 0.1802, 0.3123, 0.537], ["C", "2i", 0.191, 0.2945, 0.3887], ["C", "2i", 0.2032, 0.1713, 0.6369], ["C", "2i", 0.2303, 0.0157, 0.5844], ["C", "2i", 0.237, 0.6864, 0.8698], ["C", "2i", 0.2401, 0.0088, 0.4332], ["C", "2i", 0.2501, 0.8639, 0.6833], ["C", "2i", 0.3443, 0.5914, 0.7594], ["C", "2i", 0.4653, 0.4101, 0.7574], ["O", "2i", 0.0637, 0.7459, 0.0933], ["O", "2i", 0.2227, 0.4753, 0.0634], ["O", "2i", 0.2687, 0.0107, 0.0782], ["O", "2i", 0.4474, 0.3131, 0.8721], ["O", "2i", 0.4221, 0.6332, 0.3526], ["N", "2i", 0.1813, 0.8552, 0.8226], ["N", "2i", 0.2234, 0.1443, 0.3377], ["N", "2i", 0.3469, 0.7062, 0.6428], ["H", "2i", 0.158, 0.4357, 0.5728], ["H", "2i", 0.1778, 0.4016, 0.3075], ["H", "2i", 0.2014, 0.1812, 0.7527], ["H", "2i", 0.2624, 0.8903, 0.3867], ["H", "2i", 0.254, 0.0744, 0.1657], ["H", "2i", 0.3163, 0.4005, 0.983], ["H", "2i", 0.378, 0.9021, 0.0971], ["H", "2i", 0.4082, 0.6741, 0.5409]], "relaxed_in": "r²SCAN+rVV10", "starting_structure": "a measured one from the Crystallography Open Database"}, "values": {"refractive_index_at_long_wavelengths": 1.76, "electronic_permittivity": 3.1, "refractive_index_at_589_nm": 1.8, "refractive_index_at_589_nm_by_polarisation": {"at 13° from a": 1.51, "at 37° from c": 1.89, "at 39° from b": 1.96}, "birefringence_at_long_wavelengths": 0.405, "birefringence_at_589_nm": 0.446, "abbe_number": 29, "onset_of_direct_absorption_at_1_per_μm_eV": 4.09, "onset_above_band_gap_eV": 0.2, "onset_of_direct_absorption_at_10_per_μm_eV": 5.32, "direct_absorption_at_589_nm_per_μm": 0, "efficiency_of_an_ideal_solar_cell_0.5_μm_thick_by_direct_absorption_percent": 0.0}, "ground_state": {"method": "r²SCAN+rVV10", "program": "dft", "energy_above_hull_meV_per_atom": 165, "magnetic_order": "ferromagnetic", "kind_of_order_is_decided_in_this_method": false}, "notes_on_the_results": {"notes": ["Every transition is moved up by 1.97 eV, which makes the least direct gap 3.95 eV, as in HSE06. The band gap in HSE06 is 3.88 eV, and without phonons nothing is absorbed between the two.", "The transition across r²SCAN+rVV10's least direct gap, at a point near k = (0.22, 0.27, −0.33), is forbidden or nearly so: its Kane energy 2|p|²/m is under 0.01 eV. The first transition at that point whose mean Kane energy is 1 eV or more lies 1.77 eV higher.", "Some polarisation reaches 1 per μm at 3.96 eV, but from 4.70 to 4.88 eV none does, and only at 5.40 eV do they all. The first polarisation lies at 30° from b and the last at 28° from a, 87° apart. In between, the strongest absorption falls back to 0.08 per μm, at 4.04 eV.", "Up to 11 eV, the mean ε₂, smoothed by 0.1 eV, has peaks of 0.30 at 4.3 eV, 6.9 at 5.8 eV, 2.8 at 7.7 eV and 1.7 at 9.9 eV.", "A weaker band lies below the main absorption, and the onset at 1 per μm may be either's.", "The remaining notes are on the crystal's structure and ground state.", "Its volume ends 8% smaller than in the measured structure from which it began. The calculation leaves out thermal and zero-point expansion.", "The magnetic order is undecided, since the lowest states are too close to rank with confidence."]}, "run_times": {"this_property": ["HSE06 single point with band energies (53 atoms, 18 k-points, bands at 8 k-points, spin-polarised): 3.0 min on 16 vCPUs (Intel Xeon).", "r²SCAN+rVV10 single point with independent-particle optics (53 atoms, 80 k-points, 231 bands, k·p interpolation between the k-points, spin-polarised): 2.1 min on 16 vCPUs (AMD EPYC).", "r²SCAN+rVV10 single point with independent-particle optics (53 atoms, 80 k-points, 1 k-point for the optics, 73 empty bands, spin-polarised): 2.7 min on 16 vCPUs (AMD EPYC).", "Together these used 2.1 vCPU-hours."]}}